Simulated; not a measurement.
{"formula": "K4CaNp3O12", "space_group": "Im-3m", "property": "altermagnetism and spin splitting", "method": {"name": "r²SCAN+U (U = 1 eV on Np)", "program": "dft", "known_error": "Its classing of a given order agreed with a second analysis for all 137 antiferromagnets in our tests, so it is as sure as the calculated order and structure."}, "notes": ["In the calculated order, spins are opposed in all of the Np–Np pairs at 4.27 Å and in none at 6.04 Å. The real crystal's pattern can be another.", "The values leave out spin–orbit coupling.", "The remaining notes are on the crystal's structure and ground state.", "The moments on neptunium are the spins alone, without the orbital moment, which opposes the spin and is usually as large or larger. The real moments on neptunium, and their order, may be quite different, or they may vanish.", "With spin–orbit coupling a gap in r²SCAN+U is usually too narrow, so it needn't be nearer the real one than the gap without.", "r²SCAN+U can choose the wrong magnetic order, or give one to a crystal that really has none."], "caution": "The crystal's structure or ground state is in some doubt; see the notes after the results.", "values": {"is_altermagnet": false, "largest_spin_moment_within_a_sphere_μB": 0.98}, "structure": {"cell": {"a": 8.538}, "sites": [["K", "8c", 0.25, 0.25, 0.25], ["Ca", "2a", 0, 0, 0], ["Np", "6b", 0, 0.5, 0.5], ["O", "12d", 0.25, 0, 0.5], ["O", "12e", 0.2742, 0, 0]], "relaxed_in": "r²SCAN+U (U = 1 eV on Np)", "starting_structure": "a calculated one from the Alexandria database"}, "ground_state": {"method": "r²SCAN+U", "program": "dft", "energy_above_hull_meV_per_atom": 0, "magnetic_order": "antiferromagnetic"}, "notes_on_the_results": {"notes": ["It isn't an altermagnet, since a translation takes one spin's atoms to the other's, which makes the two spins' bands the same at every k-point. None of the orders that were searched is one.", "The remaining notes are on the crystal's structure and ground state.", "The ground state's band edges weren't searched for again with spin–orbit coupling, so its gap with that may be too wide."]}}